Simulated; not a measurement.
{"formula": "YAl3N4", "space_group": "Cm", "property": "band gap", "method": {"name": "HSE06, without phonons or spin–orbit coupling, but for the values that name the coupling", "program": "dft", "known_error": "In our tests on 150 semiconductors to which it gave 1 to 4 eV, HSE06 missed the measured gap by 0.3 eV on average, and was up to about 1 eV too narrow in ionic ones."}, "notes": ["Coordinates of k are in the reciprocal axes of the conventional cell."], "structure": {"cell": {"a": 11.845, "b": 3.27, "c": 5.734, "beta": 118.32}, "sites": [["Y", "2a", 0, 0, 0], ["Al", "2a", 0.236, 0, 0.8851], ["Al", "2a", 0.4981, 0, 0.4855], ["Al", "2a", 0.7509, 0, 0.4139], ["N", "2a", 0.0531, 0, 0.6809], ["N", "2a", 0.3038, 0, 0.2897], ["N", "2a", 0.5733, 0, 0.2668], ["N", "2a", 0.7878, 0, 0.784]], "relaxed_in": "r²SCAN", "starting_structure": "an ordered model of a disordered alloy, made by putting other elements into a structure from the Materials Project or the Crystallography Open Database and relaxing it with the learned potential PET-OMat"}, "values": {"band_gap_eV": 3.71, "gap_type": "indirect", "valence_top_at": "zone-boundary point k = (0.5, 0.5, −0.5)", "conduction_bottom_at": "Γ", "least_direct_gap_eV": 4.28, "least_direct_gap_at": "Γ", "band_gap_with_spin_orbit_eV": 3.7}, "ground_state": {"method": "r²SCAN", "program": "dft", "energy_above_hull_meV_per_atom": 276, "band_gap_eV": 2.99, "magnetic_order": "none"}, "notes_on_the_results": {"notes": ["The gap with spin–orbit coupling is HSE06's, less the 0.01 eV that the coupling takes from the gap in r²SCAN on this structure."]}, "run_times": {"this_property": ["HSE06 single point with band energies (8 atoms, 108 k-points, bands at 3 k-points): 20 s on 16 vCPUs (Intel Xeon).", "r²SCAN+SOC single point with band energies (8 atoms, 96 k-points, with a search for the band edges over many further k-points): 10 s on 16 vCPUs (AMD EPYC).", "Together these used 8.0 vCPU-minutes.", "Of these, the runs added for a study of the band edges with spin–orbit coupling (methods run: r²SCAN+SOC) used 2.7 vCPU-minutes.", "A calculation may also rest on runs that weren't added for it."]}}